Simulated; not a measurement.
{"formula": "Ir2InB2", "space_group": "I4/mmm", "property": "plasma frequency and Fermi velocity", "method": {"name": "r²SCAN", "program": "The DFT code and BoltzTraP2 26.3.1", "known_error": "In our tests on 28 metals, its plasma frequencies missed the measured ones by 13% in the median and were mostly too high, most of all in the magnets Fe and FeSn, at 1.7 and 2.6 times the measured."}, "notes": ["BoltzTraP2 interpolated the bands from 741 irreducible k-points. The sums over the Fermi surface are at 300 K, without spin–orbit coupling. The plasma frequency is Drude's, unscreened. All electrons are taken to have one mean free path λ, which isn't calculated. Correlations that make electrons heavier are left out."], "structure": {"cell": {"a": 2.945, "c": 14.547}, "sites": [["Ir", "4e", 0, 0, 0.3563], ["In", "2a", 0, 0, 0], ["B", "4d", 0, 0.5, 0.25]], "relaxed_in": "r²SCAN", "starting_structure": "a calculated one, made by putting other elements into a structure from the Materials Project or the Crystallography Open Database and relaxing it with the learned potential PET-OMat"}, "values": {"plasma_frequency_eV": 3.19, "rms_fermi_velocity_1e5_m_per_s": 3.75, "resistivity_times_mean_free_path_1e-16_ohm_m2": 20.5, "lowest_plasma_frequency_eV": 2.94, "highest_plasma_frequency_eV": 3.3, "resistivity_times_mean_free_path_along_best_axis_1e-16_ohm_m2": 18.4, "resistivity_times_mean_free_path_along_worst_axis_1e-16_ohm_m2": 26.5}, "ground_state": {"method": "r²SCAN", "program": "dft", "energy_above_hull_meV_per_atom": 13, "magnetic_order": "none"}, "notes_on_the_results": {"notes": ["The plasma frequency is 3.30 eV in the ab plane and 2.94 along c, with a root mean square of 3.19. On their own k-mesh, these sums have 0.35 states per eV and atom at the Fermi level.", "The resistivity times λ is 18.4 × 10⁻¹⁶ Ω m² in the ab plane and 26.5 along c, with a harmonic mean of 20.5."]}, "run_times": {"this_property": ["r²SCAN single point with band energies, 4 runs (5 atoms, 675 k-points): from 5 s (bands at 119 k-points) to 11 s (bands at 320 k-points) on 4 vCPUs (AMD EPYC), summing to 36 s.", "r²SCAN single point with band energies (5 atoms, 675 k-points, bands at 741 k-points): 7 s on 16 vCPUs (AMD EPYC).", "BoltzTraP2, band interpolation and Boltzmann transport, 3 runs (5 atoms): from 6 s (5 bands, 119 irreducible k-points) to 10 s (5 bands, 741 irreducible k-points) on 4 vCPUs (Intel Xeon), summing to 22 s.", "Together these used 5.7 vCPU-minutes."]}}